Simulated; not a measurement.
{"formula": "Rh2Sn3S3", "space_group": "R-3", "property": "effective masses", "method": {"name": "r²SCAN without spin–orbit coupling or phonons, as the bare bands' conductivity masses, averaged over each edge's carriers at 300 K", "program": "The DFT code and BoltzTraP2 26.3.1", "known_error": "We have no test on the edges of a gap that may lie between d levels, whose masses depend strongly on the functional."}, "notes": ["A carrier's mass is the harmonic mean over directions.", "The distance to the next band is the least at one k-point, among the states within 0.1 eV of the edge.", "Coordinates of k are in the reciprocal axes of the conventional cell."], "values": {"electron_mass_mₑ": 1.3, "electron_masses_by_direction_mₑ": {"in the ab plane": 1.4, "along c": 1.2}, "electron_density_of_states_mass_mₑ": 4.8, "effective_density_of_conduction_states_at_300_K_per_cm3": 2.7e+20, "conduction_bottom_at": "near k = (0.21, 0.15, 0.14)", "distance_to_the_next_conduction_band_eV": 0.0, "hole_mass_mₑ": 0.25, "hole_masses_by_direction_mₑ": {"in the ab plane": 0.26, "along c": 0.24}, "hole_density_of_states_mass_mₑ": 0.23, "effective_density_of_valence_states_at_300_K_per_cm3": 2.9e+18, "valence_top_at": "Γ", "distance_to_the_next_valence_band_eV": 0.86}, "structure": {"cell": {"a": 12.364, "c": 15.125}, "sites": [["Rh", "6c", 0, 0, 0.2427], ["Rh", "18f", -0.0005, 0.4973, 0.2414], ["Sn", "18f", 0.0157, 0.1774, 0.3394], ["Sn", "18f", 0.0579, 0.6011, 0.6027], ["S", "18f", 0.0191, 0.1824, 0.8337], ["S", "18f", 0.0509, 0.5998, 0.0995]], "relaxed_in": "r²SCAN", "starting_structure": "a calculated one from the Alexandria database"}, "ground_state": {"method": "r²SCAN", "program": "dft", "energy_above_hull_meV_per_atom": 0, "magnetic_order": "none"}, "notes_on_the_results": {"notes": ["The remaining notes are on the crystal's structure and ground state.", "At its size, the gap in r²SCAN is typically 20 to 40% too narrow, by our tests, and can be under half the real one."]}, "run_times": {"this_property": ["r²SCAN single point with band energies, 7 runs (32 atoms, 32 k-points): from 10 s (bands at 1 k-point) to 3.2 min (bands at 244 k-points) on 16 vCPUs, summing to 8.8 min.", "BoltzTraP2, band interpolation and Boltzmann transport (32 atoms, 9 bands, 621 irreducible k-points): 12 s on 4 vCPUs (Intel Xeon).", "Together these used 2.4 vCPU-hours."]}}